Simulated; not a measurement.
{"formula": "VO2", "space_group": "I4/m", "property": "magnetic ordering temperature, exchange couplings and magnons", "method": {"name": "r²SCAN+U (U = 1 eV on V) fit to collinear orders' energies, with a classical Monte Carlo", "program": "The DFT code and UppASD 6.0.2", "known_error": "On oxides and fluorides with a U it was mostly too low, and came within a quarter of the measured ordering temperature for 7 of 9 in our first test but only 1 of 11 in a second, where it gave 0.1 to 2 times the measured one, and it was far too high for a ferromagnetic iodide."}, "notes": ["The couplings are from the energies of collinear orders, with the relaxed crystal held. 14 runs were made, in cells of up to 24 atoms. The k-meshes have 72 to 135 points.", "The Curie–Weiss temperature is much rougher than an ordering temperature, and can have the wrong sign where couplings compete.", "A coupling's neighbours are the number of such pairs that an atom of its first site has, on average.", "The model lacks the coupling between spins two steps apart along a row of neighbours that repeats every 3.01 Å. Where other fits of ours had such a coupling, it made 23 of 149 otherwise stable orders unstable, so a spiral isn't ruled out for the crystal.", "With the same couplings, quantum spins S would have mean-field and Curie–Weiss temperatures (S + 1)/S times as large as these classical ones.", "With a U the couplings and magnons may still be too strong. Classical spins order too low, which can hide that in the temperature.", "The remaining notes are on the crystal's structure and ground state.", "r²SCAN+U can choose the wrong magnetic order, or give one to a crystal that really has none.", "A U can give moments to a compound with one d electron that really has none, as it does the metal SrVO₃, and VO₂, whose ions really pair."], "caution": "The crystal's structure or ground state is in some doubt; see the notes after the results.", "values": {"curie_temperature_K": 105, "mean_field_temperature_K": 150, "curie_weiss_temperature_K": 150, "model_keeps_the_order": true, "magnon_bandwidth_meV": 117, "spin_wave_stiffness_meV_Å2": 120, "exchange_stiffness_pJ_per_m": 1.3, "mean_spins_with_what_they_induce_μB": {"V": 1.0}, "chief_couplings": [{"pair": "V–V", "distance_Å": 2.92, "neighbours": 2, "J_meV": 4.04}, {"pair": "V–V", "distance_Å": 3.01, "neighbours": 2, "J_meV": 6.39}, {"pair": "V–V", "distance_Å": 3.48, "neighbours": 4, "J_meV": 4.45}, {"pair": "V–V", "distance_Å": 5.03, "neighbours": 2, "J_meV": -0.11}, {"pair": "V–V", "distance_Å": 5.37, "neighbours": 2, "J_meV": 0.13}]}, "measured": ["Measured on V2O4 (rutile, P42/mnm): Curie-Weiss temperature -720 K (magnetic susceptibility).", "Measured on VO2 (P42/mnm): Curie-Weiss temperature -629 K (fit above the metal-insulator transition)."], "structure": {"cell": {"a": 9.791, "c": 3.011}, "sites": [["V", "8h", 0.1509, 0.3306, 0], ["O", "8h", 0.1591, 0.7923, 0], ["O", "8h", 0.1665, 0.5294, 0]], "relaxed_in": "r²SCAN+U (U = 1 eV on V)", "starting_structure": "a calculated one from the Alexandria database"}, "ground_state": {"method": "r²SCAN+U", "program": "dft", "energy_above_hull_meV_per_atom": 60, "magnetic_order": "ferromagnetic"}, "notes_on_the_results": {"notes": ["They are fitted to E = −Σ J e·e over pairs of unit vectors, so a positive J favours parallel spins. There are 7 couplings, out to 5.4 Å, which take in those of longer bonds. Of the couplings, 2 are too small to tell from none, and taken as none. The fit has no separate term for one bond within that reach. The fit misses the energies by 0.08 meV per spin, where those energies span 26 meV per spin.", "All of one atom's couplings add up to: V +38.7 meV.", "In the model this order is stable against every small turn, so no spiral, canting or other order lies lower.", "The magnons are from linear spin-wave theory without anisotropy. Their stiffness is the geometric mean of three principal values that run from 99 to 180 meV Å².", "The remaining notes are on the crystal's structure and ground state.", "The crystal lies 60 meV per atom above another structure of this formula, one from our own calculations in space group P2_1/c.", "Another structure of this formula, a measured one (COD 3000344) in space group P2_1/c, lies 51 meV per atom below the crystal.", "The gap depends on the magnetic order: on the k-points of the final runs in r²SCAN+U, an order with opposed spins at +7.9 meV per V has a gap about 0.4 eV wider than the given order's."]}, "run_times": {"this_property": ["r²SCAN+U single point, 3 runs (12 atoms, 135 k-points, spin-polarised): 14 to 27 s each on 4 vCPUs (AMD EPYC), summing to 60 s.", "r²SCAN+U single point, 11 runs (24 atoms, spin-polarised): from 9 s (90 k-points) to 27 s (72 k-points) on 16 vCPUs (AMD EPYC), summing to 2.7 min.", "UppASD, classical Heisenberg Monte Carlo temperature scan with the model's ground state and spin waves (4 spins and 24 couplings per cell, supercells of some thousands of spins): 12 s on 16 vCPUs (Intel Xeon).", "Together these used 51 vCPU-minutes."]}}